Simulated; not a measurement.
{"material": "amorphous SiO₂/largely crystalline HfO₂ with an oxide layer of 75% B and 25% Ce", "family": "dipole layers between amorphous silica and largely crystalline hafnia", "design": {"dopant": "B", "codopant": "Ce", "share": 25}, "added_cations_1e14_per_cm2": {"B": 5.44, "Ce": 1.81}, "method": "Learned potentials made this structure. NEP89 quenched the two films, and PET-MAD relaxed them, and then, with every mass set to 25 u, melted the middle of the stack at 5000 K, held it at 3200 K for 4.5 ps, cooled it to 1400 K in 9 ps and then to 100 K, and relaxed it. r²SCAN at 500 eV (PAW, Γ point, dipole correction) then relaxed it for up to 12 steps, towards 0.12 eV/Å. Atoms tagged 0 stayed where the potentials put them, and those tagged 2 moved as one body. The undoped stacks' and crystalline oxides' values were calculated beforehand in the DFT code, with the same PAW files. A threshold shift is the vacuum step of a blank, which is the same stack with a layer of HfO₂, less this stack's.", "check_against_measurements": "This method missed its check: for six elements, differences between mean shifts were 0.32 V off, where 0.25 was allowed and predicting no change gives 0.44. That supports a large change's direction, and not its size. The other quantities are unchecked. No measured shift was compared for B. No measured shift was compared for Ce.", "limits": "There is no silicon channel, gate metal or fixed charge, and the layer was put at the interface by hand. The potentials have no explicit long-range electrostatics. PET-MAD's energies favour large dipoles more than r²SCAN's do, so it probably exaggerates differences between layers. The slab's free faces can set its gap. The melt's height is fixed by an assumed volume for each oxide, which the added thickness mostly repeats.", "note": "This is one small glass. Its step scatters from glass to glass by 0.6 to 1.2 V, depending on the layer, so only the mean of many is a prediction. A state's shares are as the DFT code divides it among the atoms, and another division would give other shares.", "zero_of_the_shifts": "The blank only adds HfO₂ to HfO₂, which should shift nothing, yet its vacuum step lies 0.26 ± 0.05 V from that of the stack with no layer, for an unknown cause. So the zero of these shifts is unsure by about that much, and those from the blank were mostly more negative than the measured ones.", "threshold_shift_of_all_cells_V": {"mean": -0.508, "standard_error": 0.073, "cells": 122, "mean_from_the_stack_with_no_layer": -0.241}, "r2SCAN": {"vacuum_step_hafnia_less_silica_eV": -1.065, "slab_gap_eV": 1.673, "highest_filled_state_shares": {"O": 0.95, "Si": 0.0, "Hf": 0.05, "B": 0.0, "Ce": 0.0}, "lowest_empty_state_shares": {"O": 0.03, "Si": 0.0, "Hf": 0.0, "B": 0.0, "Ce": 0.96}, "threshold_shift_V": 0.181, "largest_force_left_eV_per_angstrom": 0.067, "dopants": {"B": {"effective_coordination_number": 2.82, "oxygen_bond_angstrom": 1.354, "share_of_its_oxygens_on_Si": 0.07, "share_of_its_oxygens_on_Hf": 0.47}, "Ce": {"effective_coordination_number": 4.22, "oxygen_bond_angstrom": 2.168, "share_of_its_oxygens_on_Si": 0.22, "share_of_its_oxygens_on_Hf": 0.22}}, "Si_O_Si_bridges": 48, "oxygens_on_one_Si": 1, "O_O_bonds": 0}, "structure_from_the_learned_potentials": {"cell_angstrom": [10.5, 10.5, 29.0], "elements": "O Si O O O O Si O O O Si O O Si O O Si Si Si O O Si O O O Si Si O Si O O O Si O O Si Si O O Si O Si O Si O O O O Si Si O O Si O O Si O O Si O O O O O O O Si O O O Si O O O Hf O O O O O Hf O O Hf O O Hf O O O Hf O O O Hf O O O Hf O Hf O O O O O O O O O O O Hf O O Hf Hf Hf O O Hf O O Hf Hf Hf Hf Hf Hf Hf O O O Hf Hf Hf O O O O O O Hf O B O O O O B B B B Ce O O O Ce O B O O O O O", "tags": "010010001011001101110100101100110100100110001000000100100001011101101111112212221112112212212112212111222112122222112122222121222111111121111212111111111111111111111", "positions_angstrom": [[7.891, 5.193, 6.44], [9.307, 1.842, 10.507], [6.822, 0.282, 8.17], [1.609, 0.13, 8.121], [2.73, 3.494, 11.938], [0.536, 1.276, 5.999], [8.693, 3.921, 7.104], [8.406, 7.182, 8.142], [3.475, 9.12, 12.018], [0.491, 7.145, 8.034], [8.734, 4.7, 10.222], [7.793, 1.71, 9.987], [2.058, 3.404, 5.49], [9.74, 7.282, 9.08], [9.601, 6.12, 10.254], [7.09, 8.93, 10.024], [4.563, 2.6, 8.379], [2.336, 8.177, 11.374], [3.063, 5.138, 11.953], [7.194, 4.951, 10.717], [5.439, 8.671, 7.873], [9.908, 9.427, 11.254], [3.94, 5.146, 5.352], [1.858, 6.798, 5.761], [2.904, 5.318, 10.228], [4.308, 0.776, 6.05], [5.901, 5.908, 11.101], [0.86, 8.858, 11.748], [6.03, 9.64, 9.024], [7.02, 7.79, 5.967], [6.047, 9.749, 12.297], [4.032, 1.158, 12.003], [7.302, 1.797, 8.436], [9.791, 8.753, 9.784], [4.41, 7.724, 5.606], [0.564, 7.515, 6.437], [7.064, 8.651, 11.615], [9.622, 7.086, 5.81], [4.414, 2.258, 5.301], [3.176, 2.221, 11.101], [9.125, 7.375, 15.263], [1.221, 1.483, 8.923], [6.127, 2.892, 8.477], [3.434, 6.524, 6.088], [10.108, 4.883, 13.421], [3.928, 3.719, 7.424], [5.436, 10.142, 5.693], [4.317, 1.161, 7.642], [8.194, 6.815, 6.561], [3.628, 3.622, 5.835], [8.135, 2.38, 7.152], [7.15, 9.634, 16.525], [0.884, 2.815, 6.419], [3.536, 6.479, 7.697], [10.139, 1.566, 9.157], [1.424, 10.497, 6.499], [8.848, 4.271, 8.665], [2.868, 0.084, 5.762], [5.616, 8.594, 6.257], [9.414, 3.401, 11.022], [0.703, 9.109, 6.18], [6.602, 7.15, 11.887], [4.082, 2.69, 9.876], [4.863, 10.196, 10.002], [10.112, 3.799, 6.331], [1.908, 1.475, 10.386], [3.56, 6.499, 9.324], [1.507, 2.741, 7.936], [5.152, 6.498, 9.774], [8.626, 8.861, 12.19], [4.608, 10.196, 11.612], [2.77, 7.875, 9.836], [4.872, 0.286, 18.197], [6.371, 8.227, 18.971], [10.164, 0.593, 22.169], [8.417, 9.977, 21.882], [10.166, 0.933, 20.051], [6.665, 9.655, 23.694], [8.416, 7.253, 21.69], [8.412, 2.003, 21.683], [10.292, 4.862, 18.199], [6.504, 7.76, 14.611], [1.111, 8.486, 14.707], [4.914, 8.507, 23.271], [10.166, 6.276, 19.888], [1.034, 3.379, 14.628], [1.413, 8.509, 23.275], [1.413, 4.73, 21.885], [4.718, 2.976, 17.547], [4.914, 9.978, 21.88], [8.413, 3.254, 23.269], [6.5, 3.226, 19.305], [8.414, 4.728, 21.882], [7.13, 2.773, 15.903], [8.267, 7.258, 19.497], [3.165, 1.962, 23.638], [3.168, 7.213, 23.647], [10.159, 3.488, 19.823], [6.664, 5.842, 22.174], [3.079, 0.761, 20.032], [10.141, 10.353, 18.276], [10.366, 9.789, 16.268], [4.912, 4.73, 21.883], [6.661, 7.214, 23.642], [6.663, 1.962, 23.636], [3.195, 5.975, 20.142], [8.867, 6.682, 17.623], [4.91, 7.254, 21.687], [3.484, 8.249, 19.047], [4.912, 2.004, 21.683], [10.16, 1.961, 23.641], [1.413, 9.979, 21.882], [3.163, 0.593, 22.168], [1.41, 7.256, 21.692], [2.284, 9.53, 16.461], [8.389, 2.44, 19.549], [8.415, 8.506, 23.273], [3.129, 4.375, 17.73], [3.162, 9.655, 23.695], [1.41, 2.006, 21.685], [4.912, 3.254, 23.268], [10.166, 9.653, 23.698], [10.161, 7.211, 23.651], [1.663, 7.222, 19.554], [10.163, 5.844, 22.176], [1.363, 2.288, 19.574], [1.412, 3.257, 23.271], [6.666, 0.591, 22.167], [3.162, 5.845, 22.175], [6.84, 10.101, 18.428], [8.693, 9.149, 19.098], [1.656, 5.996, 18.025], [6.676, 0.831, 20.065], [6.471, 4.015, 17.298], [4.949, 6.838, 19.481], [4.83, 2.021, 19.427], [6.663, 4.403, 23.696], [6.763, 6.001, 20.07], [10.287, 5.565, 16.145], [1.381, 0.934, 18.08], [6.66, 5.6, 15.902], [10.163, 4.402, 23.699], [2.916, 10.034, 18.29], [3.162, 4.403, 23.698], [10.26, 3.768, 14.245], [8.151, 1.032, 14.597], [2.962, 4.184, 15.77], [2.478, 5.084, 13.669], [3.181, 3.277, 19.54], [1.112, 9.308, 15.824], [9.365, 6.562, 16.328], [6.576, 6.68, 15.248], [8.127, 2.325, 15.097], [0.592, 6.6, 14.002], [9.158, 3.143, 14.701], [9.734, 0.548, 11.431], [2.261, 6.74, 12.139], [8.212, 9.473, 14.897], [8.432, 1.055, 18.072], [2.2, 4.137, 14.669], [4.732, 5.302, 12.069], [4.872, 5.545, 17.969], [1.23, 3.511, 17.87], [1.03, 8.999, 18.938], [8.445, 3.986, 18.018]]}, "structure_after_r2SCAN": {"cell_angstrom": [10.5, 10.5, 29.0], "elements": "O Si O O O O Si O O O Si O O Si O O Si Si Si O O Si O O O Si Si O Si O O O Si O O Si Si O O Si O Si O Si O O O O Si Si O O Si O O Si O O Si O O O O O O O Si O O O Si O O O Hf O O O O O Hf O O Hf O O Hf O O O Hf O O O Hf O O O Hf O Hf O O O O O O O O O O O Hf O O Hf Hf Hf O O Hf O O Hf Hf Hf Hf Hf Hf Hf O O O Hf Hf Hf O O O O O O Hf O B O O O O B B B B Ce O O O Ce O B O O O O O", "tags": "010010001011001101110100101100110100100110001000000100100001011101101111112212221112112212212112212111222112122222112122222121222111111121111212111111111111111111111", "positions_angstrom": [[7.891, 5.193, 6.44], [9.329, 1.853, 10.494], [6.822, 0.282, 8.17], [1.609, 0.13, 8.121], [2.746, 3.542, 11.946], [0.536, 1.276, 5.999], [8.693, 3.921, 7.104], [8.406, 7.182, 8.142], [3.5, 9.115, 12.007], [0.491, 7.145, 8.034], [8.801, 4.707, 10.212], [7.81, 1.732, 9.985], [2.058, 3.404, 5.49], [9.74, 7.282, 9.08], [9.667, 6.118, 10.238], [7.096, 8.96, 10.04], [4.563, 2.6, 8.379], [2.366, 8.169, 11.365], [3.23, 5.144, 11.926], [7.277, 4.993, 10.689], [5.439, 8.671, 7.873], [9.941, 9.434, 11.221], [3.94, 5.146, 5.352], [1.858, 6.798, 5.761], [3.005, 5.326, 10.218], [4.308, 0.776, 6.05], [6.003, 5.957, 11.039], [0.889, 8.852, 11.722], [6.03, 9.64, 9.024], [7.02, 7.79, 5.967], [6.046, 9.798, 12.286], [4.008, 1.169, 11.997], [7.302, 1.797, 8.436], [9.796, 8.762, 9.761], [4.41, 7.724, 5.606], [0.564, 7.515, 6.437], [7.086, 8.709, 11.644], [9.622, 7.086, 5.81], [4.414, 2.258, 5.301], [3.164, 2.249, 11.107], [9.765, 7.519, 15.353], [1.221, 1.483, 8.923], [6.127, 2.892, 8.477], [3.434, 6.524, 6.088], [10.719, 4.905, 13.592], [3.928, 3.719, 7.424], [5.436, 10.142, 5.693], [4.317, 1.161, 7.642], [8.194, 6.815, 6.561], [3.628, 3.622, 5.835], [8.135, 2.38, 7.152], [7.876, 9.717, 16.516], [0.884, 2.815, 6.419], [3.536, 6.479, 7.697], [10.134, 1.565, 9.129], [1.424, 10.497, 6.499], [8.848, 4.271, 8.665], [2.868, 0.084, 5.762], [5.616, 8.594, 6.257], [9.466, 3.41, 11.016], [0.703, 9.109, 6.18], [6.644, 7.192, 11.882], [4.07, 2.688, 9.872], [4.854, 10.206, 9.988], [10.112, 3.799, 6.331], [1.885, 1.516, 10.396], [3.621, 6.518, 9.314], [1.507, 2.741, 7.936], [5.221, 6.559, 9.733], [8.661, 8.925, 12.171], [4.609, 10.218, 11.601], [2.796, 7.871, 9.83], [5.619, 0.501, 18.151], [7.117, 8.504, 19.085], [10.918, 0.796, 22.152], [9.17, 10.179, 21.865], [10.915, 1.123, 20.014], [7.418, 9.857, 23.676], [9.169, 7.456, 21.673], [9.166, 2.206, 21.665], [11.006, 5.051, 18.3], [7.207, 7.936, 14.52], [1.739, 8.613, 14.665], [5.667, 8.71, 23.254], [10.908, 6.501, 19.9], [1.739, 3.555, 14.87], [2.167, 8.712, 23.257], [2.167, 4.933, 21.867], [5.429, 3.235, 17.574], [5.667, 10.18, 21.862], [9.167, 3.457, 23.251], [7.228, 3.431, 19.316], [9.168, 4.931, 21.865], [7.789, 3.006, 15.926], [8.989, 7.512, 19.542], [3.919, 2.165, 23.621], [3.922, 7.416, 23.63], [10.89, 3.673, 19.862], [7.418, 6.045, 22.156], [3.818, 0.943, 19.991], [10.893, 10.571, 18.228], [11.064, 9.971, 16.213], [5.665, 4.932, 21.866], [7.414, 7.417, 23.624], [7.417, 2.165, 23.619], [3.94, 6.172, 20.085], [9.464, 6.842, 17.693], [5.664, 7.457, 21.67], [4.222, 8.471, 19.011], [5.665, 2.206, 21.665], [10.914, 2.164, 23.624], [2.167, 10.181, 21.864], [3.917, 0.796, 22.15], [2.164, 7.459, 21.675], [2.974, 9.677, 16.401], [9.119, 2.618, 19.537], [9.169, 8.709, 23.256], [3.874, 4.658, 17.85], [3.916, 9.858, 23.677], [2.164, 2.208, 21.667], [5.666, 3.457, 23.251], [10.919, 9.856, 23.68], [10.915, 7.414, 23.633], [2.407, 7.467, 19.538], [10.917, 6.047, 22.159], [2.118, 2.471, 19.57], [2.166, 3.459, 23.253], [7.419, 0.794, 22.149], [3.916, 6.047, 22.158], [7.588, 10.317, 18.39], [9.453, 9.366, 19.035], [2.336, 6.257, 18.005], [7.435, 1.036, 20.037], [7.188, 4.264, 17.342], [5.7, 7.091, 19.493], [5.568, 2.215, 19.413], [7.417, 4.605, 23.679], [7.502, 6.216, 20.056], [10.874, 5.693, 16.246], [2.134, 1.162, 18.022], [7.376, 5.807, 15.859], [10.917, 4.604, 23.681], [3.655, 10.243, 18.213], [3.915, 4.605, 23.681], [10.95, 3.819, 14.421], [8.607, 1.177, 14.587], [3.677, 4.531, 15.861], [3.052, 5.186, 13.704], [3.935, 3.477, 19.591], [1.796, 9.457, 15.77], [9.958, 6.705, 16.423], [7.276, 6.869, 15.182], [8.742, 2.444, 15.149], [1.22, 6.621, 14.258], [9.947, 3.05, 14.876], [9.787, 0.558, 11.406], [2.346, 6.721, 12.135], [8.911, 9.635, 14.861], [9.169, 1.26, 18.021], [2.885, 4.327, 14.803], [4.886, 5.252, 11.964], [5.656, 5.802, 17.972], [1.996, 3.763, 17.952], [1.785, 9.236, 18.9], [9.182, 4.155, 18.043]]}, "run_times": ["melt and quench of 2 cells with the learned potential PET-MAD, 64 runs (165 atoms): 2,127 to 4,550 s each on 4 vCPUs (AMD EPYC, Intel Xeon).", "r²SCAN relaxation, 126 runs (165 atoms): 375 to 9,217 s each on 16 vCPUs (AMD EPYC, Intel Xeon).", "HSE06 single point, 3 runs (165 atoms): 893 to 955 s each on 16 vCPUs (Intel Xeon).", "r²SCAN relaxation, with no result as it passed its time limit: 21,604 s on 16 vCPUs (Intel Xeon)."]}